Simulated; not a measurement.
{"formula": "Ti2SbSe2", "space_group": "R-3m", "property": "one free layer's structure and bands, and the energy to peel it off the crystal", "method": {"name": "r²SCAN+rVV10", "program": "dft", "known_error": "Layers with moments or a Hubbard U are all but untested against measurement, and in our tests of r²SCAN+rVV10 on others its exfoliation energies lay within the wide scatter of measurements for three crystals and 35% under the one measurement for a fourth, and of gapless layers only graphene has been compared, whose work function it put 0.3 eV too low."}, "notes": ["The layer's values leave out spin–orbit coupling.", "The free layer keeps the order of spins that it has within the crystal, though the crystal as a whole is antiferromagnetic, and no other was tried.", "r²SCAN can give a metal moments that the real one lacks, so the layer's may be false, and so may the bands that it has with them.", "The shortest contact between the crystal's layers is Se–Se.", "The layer was relaxed with about 14 Å of vacuum between its images, keeping its symmetry, and wasn't tested for distortions or unstable vibrations. Its cell is converged to about 0.3% by its stress, with any steps made between relaxations in fixed cells.", "The space group and the ground state are the bulk crystal's, as are the sizes of the errors in the later notes, though their warnings about the method hold for the layer too.", "The remaining notes are on the crystal's structure and ground state.", "r²SCAN+rVV10 can give a metal moments that are too large, or that the real one lacks, and can choose the wrong order."], "caution": "The crystal's structure or ground state is in some doubt; see the notes after the results.", "structure": {"free_layer": {"layer_group_in_its_standard_setting": "p-3m1", "cell": {"a": 3.658, "b": 3.658, "gamma": 120.0}, "columns": ["element", "x", "y", "height_Å", "moment_within_its_sphere_μB"], "atoms": [["Ti", 0.6667, 0.3333, -1.93, 0.54], ["Ti", 0.3333, 0.6667, 1.93, 0.54], ["Sb", 0.0, 0.0, 0.0, -0.06], ["Se", 0.3333, 0.6667, -3.299, -0.04], ["Se", 0.6667, 0.3333, 3.299, -0.04]], "relaxed_in": "r²SCAN+rVV10"}, "bulk_crystal": {"cell": {"a": 3.658, "c": 28.868}, "sites": [["Ti", "6c", 0, 0, 0.3996], ["Sb", "3a", 0, 0, 0], ["Se", "6c", 0, 0, 0.2195]], "relaxed_in": "r²SCAN+rVV10", "starting_structure": "a guess, made by putting other elements into a structure that a learned potential had relaxed, and scaling its cell"}}, "values": {"exfoliation_energy_meV_per_Å2": 22.7, "exfoliation_energy_meV_per_atom": 53, "layer_band_gap_eV": 0.0, "layer_states_at_fermi_level_per_eV_per_atom": 0.86, "layer_work_function_eV": 5.09, "layer_magnetic_order": "ferromagnetic", "layer_net_moment_μB_per_formula_unit": 1.23, "layer_thickness_between_outermost_nuclei_Å": 6.6, "layer_strain_when_freed_percent": 0.0, "layer_spacing_in_the_crystal_Å": 9.62, "shortest_contact_between_layers_Å": 3.71}, "ground_state": {"method": "r²SCAN+rVV10", "program": "dft", "energy_above_hull_meV_per_atom": 153, "magnetic_order": "antiferromagnetic", "kind_of_order_is_decided_in_this_method": false}, "notes_on_the_results": {"notes": ["The remaining notes are on the crystal's structure and ground state.", "The crystal's relaxation moved far from the starting structure.", "The magnetic order is undecided, since the lowest states are too close to rank with confidence."]}, "run_times": {"this_property": ["r²SCAN+rVV10 single point, 5 runs (10 atoms, 900 k-points, spin-polarised): 43 s to 2.0 min each on 16 vCPUs (AMD EPYC), summing to 5.9 min.", "r²SCAN+rVV10 single point, 2 runs (5 atoms, 225 k-points, spin-polarised, cell with vacuum): 17 s each on 4 vCPUs (AMD EPYC).", "r²SCAN+rVV10 relaxation in a fixed cell, 2 runs (5 atoms, 225 k-points, spin-polarised, cell with vacuum, 4 steps): 11 to 12 s each on 16 vCPUs (AMD EPYC).", "r²SCAN+rVV10 single point with band energies (5 atoms, 225 k-points, bands at 115 k-points, spin-polarised, cell with vacuum): 13 s on 16 vCPUs (AMD EPYC).", "Together these used 1.8 vCPU-hours."]}}